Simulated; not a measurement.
{"formula": "Ti4SbAs2P", "space_group": "P-3m1", "property": "orbital make-up of the electronic states", "method": {"name": "r²SCAN, with Löwdin's projections of the states", "program": "our DFT code", "known_error": "In our tests on 61 crystals, our DFT code and VASP agreed within 0.05 eV on a centre and 1 point on a share nine times in ten, but another choice of orbitals often changes a share by 10 to 60% of itself, and typically moves a centre by 0.1 eV, or by 0.3 for an early metal's d and 0.7 for a metal's p."}, "notes": ["Our DFT code projects the states on free atoms' orbitals, made orthogonal by Löwdin's method, and our own script averages over energy, so counts and shares are approximate.", "A shell's centre is the mean energy of the middle 80% of its filled states, over all its element's atoms, and its marks are the means around their 10% and 90% points. Its count includes its share of the bonds, so a formally empty shell has one too.", "Energies are from the Fermi level, and states are counted down to −17 eV. A shell may have gaps between its marks, so its centre is a mean and needn't be a level. Weight in a distant band can pull a mark far out, and the centre too.", "Densities of states are of both spins, and are converged to about 5%, except beside narrow peaks and in dips. Those at the Fermi level are averaged over about 0.1 eV, so beside a steep edge they take in its tail.", "The rest of the states lies in shells that aren't named, such as most elements' outer s, or in no orbital, as between the atoms. Most metals' empty p shells aren't projected on, so their neighbours' counts and shares take in part of that weight.", "These states are calculated without spin–orbit coupling, which would split Sb 5p."], "caution": "The crystal's structure or ground state is in some doubt; see the notes after the results.", "values": {"filled_shells": {"Ti 3d": {"electrons_per_atom": 2.9, "centre_eV": -2.35, "lower_mark_eV": -6.2, "upper_mark_eV": -0.3}, "Sb 5s": {"electrons_per_atom": 1.6, "centre_eV": -10.16, "lower_mark_eV": -11.3, "upper_mark_eV": -7.7}, "Sb 5p": {"electrons_per_atom": 3.8, "centre_eV": -3.45, "lower_mark_eV": -5.6, "upper_mark_eV": -1.4}, "As 4s": {"electrons_per_atom": 1.6, "centre_eV": -11.41, "lower_mark_eV": -12.3, "upper_mark_eV": -9.8}, "As 4p": {"electrons_per_atom": 3.9, "centre_eV": -3.45, "lower_mark_eV": -5.3, "upper_mark_eV": -1.9}, "P 3p": {"electrons_per_atom": 3.9, "centre_eV": -4.08, "lower_mark_eV": -5.7, "upper_mark_eV": -2.7}}, "states_at_the_fermi_level_per_eV_per_atom": 0.6, "mean_states_per_eV_per_atom_in_ranges_from_the_fermi_level": {"−1.5 to 0 eV": 0.42, "−0.3 to 0 eV": 0.54, "0 to 0.3 eV": 0.7, "0 to 1.5 eV": 1.09}, "shares_at_the_fermi_level_percent": {"Ti 3d": 90, "As 4p": 3, "Sb 5p": 2, "P 3p": 1, "the rest": 4}, "states_at_the_fermi_level_per_eV_per_atom_of_its_element": {"Ti 3d": 1.07, "Sb 5s": 0.004, "Sb 5p": 0.11, "As 4s": 0.006, "As 4p": 0.062, "P 3p": 0.043}}, "structure": {"cell": {"a": 3.636, "c": 12.542}, "sites": [["Ti", "2d", "1/3", "2/3", 0.1447], ["Ti", "2d", "1/3", "2/3", 0.3974], ["Sb", "1a", 0, 0, 0], ["As", "2d", "1/3", "2/3", 0.7338], ["P", "1b", 0, 0, 0.5]], "relaxed_in": "r²SCAN", "starting_structure": "a calculated one from the Open Quantum Materials Database"}, "ground_state": {"method": "r²SCAN", "program": "our DFT code", "energy_above_hull_meV_per_atom": 93, "magnetic_order": "antiferromagnetic"}, "notes_on_the_results": {"notes": ["Within 1.5 eV of the Fermi level the density of states, per eV and atom and averaged over about 0.1 eV, is highest (1.56) at +1.20 eV. Within 1.5 eV of the Fermi level it is lowest (0.21) at −1.35 eV.", "The remaining notes are on the crystal's structure and ground state.", "DFT often gives a metal weak moments that the real one lacks, so this one's may not be real."]}, "run_times": {"this_property": ["Our DFT code, r²SCAN single point with density of states (16 atoms, 363 k-points, 1,323-point k-mesh for the density of states, spin-polarised): 50 s on 16 vCPUs (AMD EPYC)."]}}